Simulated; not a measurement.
{"formula": "CuAlS2", "space_group": "I-42d", "property": "band gap's change with temperature", "method": {"name": "the non-adiabatic theory of Allen, Heine and Cardona, with r²SCAN's electrons and harmonic phonons from displaced atoms in a supercell, and a learned potential's thermal expansion", "program": "VASP 6.6.1, with our DFT code for the Born charges, the electronic permittivity and the expansion's effect on the gap; UPET 0.3.1 for the learned potentials; phonopy 4.13.0 to test the phonons; and our own scripts for the force constants, the longest polar waves, Fröhlich's estimate and the expansion", "known_error": "In our tests on tetrahedral group IV, III–V and II–VI semiconductors, 12 slopes near 300 K were typically 12% off measurement, mostly too gentle, and 15 zero-point shifts 40% off (most against the values in Miglio et al., arXiv:2011.12765), mostly too large in size, but other crystals may err far more: in LiH the method missed nearly all of the gap's measured fall from 0 to 300 K."}, "notes": ["Each shift, and each change of the cell, is from the static crystal, whose atoms are at rest. A band edge's shift is positive upward in energy. The edges' wave vectors are the ground state's, and a real or warm crystal may order its valleys otherwise. Excitons, spin–orbit coupling and the phonons' anharmonicity are left out.", "The thermal expansion is by the quasi-harmonic approximation to first order, in the learned potential PET-OMAD, on a structure that the potential relaxed and DFT didn't. Its strains are put on the cell that is given, and DFT gives their effect on the gap.", "Such potentials' expansions are typically 10 to 20% off measurement, and sometimes far more, and they often err on which axis expands more.", "The phonons were calculated in one supercell, of 64 atoms and with one wave vector for its electrons, and interpolated to a mesh of 18×18×18, with a correction for longer polar waves.", "The interpolation has the atoms' dipoles but not their quadrupoles, which overstates the piezoelectric coupling to sound, and can steepen the gap's fall by a few hundredths of a meV/K.", "The real gap of some compounds of Cu widens with warming. If this is such a crystal, even the slope's sign may be wrong. After our tests, and with our DFT code, this method gave PbTe +0.03 meV/K in all and −0.08 at a fixed lattice, against a measured +0.3 to +0.5 (quoted in arXiv:1809.02643).", "Fröhlich's binding, αħω, is what the field of the polar phonons alone would give a carrier at its band edge, and is only for comparison. Its mass is the square of the mean of √m over directions and over the edge's bands, a polar phonon's energy from the edge.", "The gap at 300 K is the ground state's gap plus the shift, so it has that gap's error.", "The remaining notes are on the crystal's structure and ground state.", "r²SCAN puts Cu's and Ag's filled d levels too high, so such a compound's gap is typically 0.6 to 1.1 eV too narrow, and can close."], "structure": {"cell": {"a": 5.294, "c": 10.478}, "sites": [["Cu", "4a", 0, 0, 0], ["Al", "4b", 0, 0, 0.5], ["S", "8d", 0.2568, 0.25, 0.125]], "relaxed_in": "r²SCAN", "starting_structure": "a measured one from the Crystallography Open Database"}, "values": {"slope_at_300_K_meV_per_K": -0.45, "zero_point_shift_meV": -122, "shift_at_300_K_meV": -202, "change_from_0_to_300_K_meV": -80, "band_gap_at_300_K_in_r²SCAN_eV": 2.08, "by_vibrations_at_a_fixed_lattice": {"slope_at_300_K_meV_per_K": -0.31, "zero_point_shift_meV": -97, "shift_at_300_K_meV": -154}, "by_thermal_expansion": {"slope_at_300_K_meV_per_K": -0.15, "zero_point_shift_meV": -25, "shift_at_300_K_meV": -48}, "valence_edge_at_a_fixed_lattice": {"at": "Γ", "slope_at_300_K_meV_per_K": 0.05, "zero_point_shift_meV": 43, "shift_at_300_K_meV": 46}, "conduction_edge_at_a_fixed_lattice": {"at": "Γ", "slope_at_300_K_meV_per_K": -0.26, "zero_point_shift_meV": -54, "shift_at_300_K_meV": -107}, "frohlich_coupling": {"hole": 0.72, "electron": 0.4}, "frohlich_binding_meV": {"hole": 39, "electron": 22}, "frohlich_mass_m_e": {"hole": 1.3, "electron": 0.38}, "mean_electronic_permittivity": 6.0, "mean_static_permittivity": 7.9, "mean_polar_phonon_meV": 54, "mean_phonon_meV": 31, "rms_displacement_along_one_axis_pm": {"Al": {"0 K": 5.1, "300 K": 8.7}, "S": {"0 K": 4.9, "300 K": 8.6}, "Cu": {"0 K": 5.3, "300 K": 11.9}}, "volume_change_in_a_learned_potential_percent": {"0 K": 0.65, "300 K": 1.03}, "axes_change_at_300_K_in_a_learned_potential_percent": {"a": 0.22, "c": 0.58}}, "measured": ["The measured band gap is 3.55 eV, as the free exciton's energy, at 10 or 77 K, by photoluminescence, on a single crystal, taken here to be of the form with space group I-42d (Shirakata et al., Japanese Journal of Applied Physics, 1992).", "A measured gap includes the effects of vibrations and of spin–orbit coupling, which usually narrow it, and an optical one is lower again by the exciton's binding. Where the gap is indirect, a value that isn't said to be direct or indirect may be the lowest direct gap.", "Measured: band gap 3.45 eV.", "Measured: band gap 3.5 eV (optical absorption and thermoreflectance).", "Measured: static permittivity 7.78 (average over crystal directions)."], "ground_state": {"method": "r²SCAN", "program": "our DFT code", "energy_above_hull_meV_per_atom": 0, "band_gap_eV": 2.28, "magnetic_order": "none"}, "notes_on_the_results": {"notes": ["A second learned potential, PET-MAD, gives its own expansion, likewise of a structure that it relaxed, which moves the gap by −23 meV at 0 K and −48 meV at 300 K, with a slope of −0.150 meV/K.", "Halving that mesh moves the shifts at 0 and 300 K by 3 and 3 meV, and the slope by 0.02 meV/K.", "In VASP's runs for the vibrations, the gap between the wave vectors of the ground state's edges is 2.30 eV before any shift."]}, "run_times": {"this_property": ["Our DFT code, r²SCAN single point, 8 runs (8 atoms): from 5 s to 9 s (both of those: 245 k-points) on 4 vCPUs, summing to 59 s.", "Our DFT code, r²SCAN DFPT permittivity and Born charges with their ground state (8 atoms, 5×5×5 k-mesh, 6×6×6 k-mesh for the field's response in a reduced basis): 89 s on 16 vCPUs (AMD EPYC).", "The learned potential PET-OMAD, relaxation, and quasi-harmonic phonons in supercells (8-atom unit cell): 1.9 min on 4 vCPUs (AMD EPYC).", "Our DFT code, r²SCAN single point with band energies, 10 runs (8 atoms, 75 k-points): from 4 s (bands at 3 k-points) to 11 s (bands at 40 k-points) on 4 vCPUs, summing to 67 s.", "The learned potential PET-MAD, relaxation, and quasi-harmonic phonons in supercells (8-atom unit cell): 3.2 min on 4 vCPUs (AMD EPYC)."]}}